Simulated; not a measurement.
{"formula": "Sc2MgInC", "space_group": "P4/mmm", "property": "plasma frequency and Fermi velocity", "method": {"name": "r²SCAN", "program": "The DFT code and BoltzTraP2 26.3.1", "known_error": "In our tests on 28 metals, its plasma frequencies missed the measured ones by 13% in the median and were mostly too high, most of all in the magnets Fe and FeSn, at 1.7 and 2.6 times the measured."}, "notes": ["BoltzTraP2 interpolated the bands from 528 irreducible k-points. The sums over the Fermi surface are at 300 K, without spin–orbit coupling. The plasma frequency is Drude's, unscreened. All electrons are taken to have one mean free path λ, which isn't calculated. Correlations that make electrons heavier are left out."], "structure": {"cell": {"a": 4.534, "c": 4.46}, "sites": [["Sc", "2e", 0, 0.5, 0.5], ["Mg", "1a", 0, 0, 0], ["In", "1c", 0.5, 0.5, 0], ["C", "1b", 0, 0, 0.5]], "relaxed_in": "r²SCAN", "starting_structure": "a calculated one from the Alexandria database"}, "values": {"plasma_frequency_eV": 4.01, "rms_fermi_velocity_1e5_m_per_s": 4.75, "resistivity_times_mean_free_path_1e-16_ohm_m2": 15.5, "lowest_plasma_frequency_eV": 3.79, "highest_plasma_frequency_eV": 4.11, "resistivity_times_mean_free_path_along_best_axis_1e-16_ohm_m2": 14.9, "resistivity_times_mean_free_path_along_worst_axis_1e-16_ohm_m2": 16.7}, "ground_state": {"method": "r²SCAN", "program": "dft", "energy_above_hull_meV_per_atom": 59, "magnetic_order": "none"}, "notes_on_the_results": {"notes": ["The plasma frequency is 4.11 eV in the ab plane and 3.79 along c, with a root mean square of 4.01. On their own k-mesh, these sums have 0.50 states per eV and atom at the Fermi level.", "The resistivity times λ is 14.9 × 10⁻¹⁶ Ω m² in the ab plane and 16.7 along c, with a harmonic mean of 15.5."]}, "run_times": {"this_property": ["r²SCAN single point with band energies, 4 runs (5 atoms, 432 k-points): from 8 s (bands at 90 k-points) to 13 s (bands at 320 k-points) on 4 vCPUs (Intel Xeon), summing to 44 s.", "r²SCAN single point with band energies (5 atoms, 432 k-points, bands at 528 k-points): 8 s on 16 vCPUs (Intel Xeon).", "BoltzTraP2, band interpolation and Boltzmann transport, 3 runs (5 atoms, 4 bands): from 4 s (90 irreducible k-points) to 6 s (528 irreducible k-points) on 4 vCPUs (Intel Xeon), summing to 15 s.", "Together these used 6.1 vCPU-minutes."]}}